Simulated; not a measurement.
{"formula": "Cr3P", "space_group": "I-4", "property": "Bader charges", "method": {"name": "r²SCAN, with Bader's analysis of the density", "program": "our DFT code", "known_error": "In our tests on over 100 crystals, our DFT code's and VASP's mean charges of an element differed by 0.01 e in the median, and by about 0.3 e at most, in perchlorates, where our DFT code's match a calculation with all the electrons."}, "notes": ["Sites are numbered by element in the order of the structure's list, and are given only where an element's atoms differ by 0.05 e or more.", "A range is over the atoms of one site, which the magnetic order or its distortion makes unlike.", "A Bader charge is not an oxidation state: in a salt it's usually smaller, and in an alloy it also counts how the atoms share the space.", "Our own script averages the atoms' charges, and gives any maximum of the density on a bond between two like atoms of a non-metal or metalloid to those atoms.", "Electrons between the atoms, as in an electride, count as an atom's unless the density has a maximum there.", "The remaining notes are on the crystal's structure and ground state.", "r²SCAN puts the magnetic metals Cr, Fe and Co too low in energy beside many of their compounds, so one that has been made can seem unstable, most of all where that element is among its competing phases.", "A non-collinear magnetic order, of which none was calculated, may be lower.", "r²SCAN can give a metal moments that are too large, or that the real one lacks, and can choose the wrong order.", "r²SCAN's large moments on Cr made several metals' volumes over 5% too large in our tests."], "caution": "The crystal's structure or ground state is in some doubt; see the notes after the results.", "structure": {"cell": {"a": 9.484, "c": 4.594}, "sites": [["Cr", "8g", 0.0325, 0.1378, 0.259], ["Cr", "8g", 0.0782, 0.6071, 0.4944], ["Cr", "8g", 0.1666, 0.7157, 0.0235], ["P", "8g", 0.0482, 0.2027, 0.7572]], "relaxed_in": "r²SCAN", "starting_structure": "a calculated one from the Materials Project"}, "values": {"mean_charges_e": {"Cr": 0.51, "P": -1.53}, "charges_of_unlike_sites_e": {"Cr1": {"from": 0.62, "to": 0.71}, "Cr2": 0.43, "Cr3": 0.44}, "mean_basin_volumes_Å3": {"Cr": 11.6, "P": 16.7}}, "ground_state": {"method": "r²SCAN", "program": "our DFT code", "energy_above_hull_meV_per_atom": 49, "magnetic_order": "antiferromagnetic"}, "notes_on_the_results": {"notes": ["The remaining notes are on the crystal's structure and ground state.", "In its magnetic order, a distortion shifts atoms by up to 0.04 Å, which is averaged out in the structure that is given."]}, "run_times": {"this_property": ["Our DFT code, r²SCAN single point with Bader charges (16 atoms, 450 k-points, spin-polarised): 3.6 min on 16 vCPUs (AMD EPYC)."]}}